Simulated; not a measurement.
{"formula": "FeGa2VO6", "space_group": "C2/c", "property": "phonon spectrum", "method": {"name": "harmonic phonons by finite displacements in r²SCAN+U", "program": "Our DFT code for the forces and phonopy 4.13 for the interpolation, with our own scripts for the force constants and sums", "known_error": "In our tests of r²SCAN, 11 of 136 crystals with a measured structure had an imaginary mode, and in 7 crystals whose lowest mode was at 20i to 73i cm⁻¹, VASP's lay within 9 cm⁻¹ of it."}, "notes": ["The force constants are from frozen waves at 6 distinct wavevectors, on a superlattice that is at least 10 Å across.", "The LO–TO splitting is from Born charges and ε∞ found by perturbation theory in our DFT code with PBEsol+U, on the crystal as relaxed in PBEsol+U, with a U of 3.5 eV on Fe and 2.4 eV on V, so the longitudinal modes and the highest frequency are less sure than the rest.", "The optical frequencies at Γ are without the shift of the longitudinal modes.", "The zone's boundary is listed only where a wave doubles the cell.", "The dispersion's lines are in the reciprocal axes of the conventional cell, and run from Γ up to the wave that doubles the primitive cell. A point with * is interpolated, which is least sure for the lowest branches, and can make a real mode imaginary. At ζ = 0 the longitudinal modes have their shift for that direction.", "A negative frequency is an imaginary one.", "Wavevectors q are in the reciprocal axes of the conventional cell.", "The remaining notes are on the crystal's structure and ground state.", "In our tests on oxides, the gap in r²SCAN with a U missed measured ones by 0.5 eV on average, and was about as often too wide as too narrow.", "r²SCAN+U can choose the wrong magnetic order, or give one to a crystal that really has none."], "caution": "Some of these results are doubtful; see the notes after them.", "structure": {"cell": {"a": 9.542, "b": 9.007, "c": 5.172, "beta": 99.07}, "sites": [["Fe", "4e", 0, 0.0876, 0.25], ["Ga", "8f", 0.1884, 0.4087, 0.303], ["V", "4e", 0, 0.7384, 0.25], ["O", "8f", 0.1009, 0.2643, 0.084], ["O", "8f", 0.1164, 0.0982, 0.6418], ["O", "8f", 0.1345, 0.4141, 0.6315]], "relaxed_in": "r²SCAN+U (U = 2.5 eV on Fe and 1 eV on V)", "starting_structure": "a calculated one from the Alexandria database"}, "values": {"has_imaginary_modes": true, "most_imaginary_frequency_cm-1": -159, "most_imaginary_at": "q = (1, 0, 0)", "highest_frequency_cm-1": 810, "optical_frequencies_at_gamma_cm-1": [-105, 106, 132, 133, 146, 148, 159, 162, 167, 175, 179, 188, 217, 234, 238, 239, 250, 254, 259, 265, 276, 287, 302, 311, 315, 316, 339, 343, 344, 345, 373, 378, 388, 399, 408, 420, 444, 453, 466, 466, 474, 542, 553, 586, 612, 622, 629, 640, 642, 646, 658, 658, 708, 720, 721, 766, 773], "highest_longitudinal_frequency_at_gamma_cm-1": 810, "frequencies_at_zone_boundary_cm-1": {"q = (1, 0, 0)": [-159, 81, 82, 104, 122, 124, 129, 145, 153, 162, 165, 183, 188, 211, 216, 216, 218, 228, 230, 242, 254, 262, 270, 271, 278, 301, 307, 317, 328, 333, 347, 350, 358, 369, 381, 392, 410, 411, 427, 433, 434, 439, 481, 552, 552, 557, 583, 623, 628, 642, 643, 647, 648, 656, 695, 716, 732, 749, 764, 788], "q = (1/2, 1/2, 0)": [-132, 79, 79, 97, 98, 130, 138, 152, 154, 170, 170, 180, 181, 188, 196, 205, 212, 228, 234, 236, 236, 241, 283, 289, 292, 302, 311, 316, 320, 335, 335, 351, 361, 376, 386, 390, 397, 423, 430, 438, 458, 466, 474, 492, 561, 578, 579, 611, 636, 636, 642, 643, 652, 658, 712, 716, 718, 738, 769, 784], "q = (0, 0, 1/2)": [98, 98, 116, 116, 121, 121, 140, 140, 156, 156, 172, 172, 185, 185, 207, 207, 221, 221, 235, 235, 251, 251, 269, 269, 293, 293, 318, 318, 333, 333, 362, 362, 373, 373, 379, 379, 412, 412, 442, 442, 455, 455, 518, 518, 565, 565, 593, 593, 623, 623, 635, 635, 658, 658, 688, 688, 756, 756, 786, 786], "q = (1/2, 1/2, 1/2)": [102, 102, 116, 122, 125, 132, 140, 149, 162, 166, 169, 173, 174, 197, 205, 216, 223, 225, 226, 243, 246, 255, 256, 287, 289, 306, 312, 318, 330, 337, 345, 347, 356, 373, 382, 400, 403, 408, 414, 439, 455, 468, 513, 531, 572, 574, 590, 600, 612, 628, 634, 639, 652, 660, 680, 712, 739, 762, 776, 786], "q = (1, 0, 1/2)": [107, 107, 122, 122, 136, 136, 142, 142, 151, 151, 172, 172, 185, 185, 204, 204, 218, 218, 240, 240, 268, 268, 298, 298, 304, 304, 308, 308, 325, 325, 333, 333, 363, 363, 398, 398, 404, 404, 421, 421, 448, 448, 538, 538, 579, 579, 585, 585, 623, 623, 638, 638, 658, 658, 696, 696, 751, 751, 779, 779]}, "dispersion_cm-1": {"(ζ, 0, 0)": {"ζ = 0": [-105, 0, 0, 0, 106, 132, 133, 146, 151, 159, 162, 167, 175, 179, 188, 218, 238, 239, 250, 254, 259, 265, 276, 277, 287, 302, 311, 315, 316, 339, 344, 345, 350, 373, 378, 398, 399, 408, 420, 444, 454, 466, 466, 474, 553, 577, 586, 612, 629, 638, 642, 646, 658, 658, 707, 717, 721, 757, 766, 773], "ζ = 1/2*": [-135, 56, 57, 110, 115, 131, 141, 143, 144, 150, 157, 170, 179, 193, 199, 221, 224, 232, 235, 256, 256, 260, 278, 279, 288, 300, 301, 316, 327, 333, 339, 355, 359, 370, 386, 389, 396, 417, 425, 436, 439, 460, 473, 506, 552, 579, 580, 614, 631, 640, 642, 646, 654, 658, 706, 718, 724, 753, 764, 782], "ζ = 1": [-159, 81, 82, 104, 122, 124, 129, 145, 153, 162, 165, 183, 188, 211, 216, 216, 218, 228, 230, 242, 254, 262, 270, 271, 278, 301, 307, 317, 328, 333, 347, 350, 358, 369, 381, 392, 410, 411, 427, 433, 434, 439, 481, 552, 552, 557, 583, 623, 628, 642, 643, 647, 648, 656, 695, 716, 732, 749, 764, 788]}, "(0, ζ, 0)": {"ζ = 0": [-105, 0, 0, 0, 106, 132, 133, 146, 148, 159, 162, 167, 175, 179, 188, 217, 234, 238, 242, 254, 254, 259, 265, 276, 287, 302, 313, 315, 316, 341, 343, 344, 345, 378, 387, 388, 399, 408, 444, 453, 462, 466, 474, 539, 542, 553, 586, 622, 629, 636, 640, 642, 658, 658, 686, 708, 720, 721, 773, 781], "ζ = 1/2*": [-134, 55, 69, 106, 114, 124, 129, 144, 145, 165, 178, 179, 186, 191, 205, 206, 213, 218, 233, 237, 245, 248, 280, 287, 290, 307, 310, 314, 319, 331, 339, 352, 360, 375, 378, 395, 399, 411, 439, 440, 451, 460, 473, 545, 545, 565, 585, 618, 631, 639, 642, 642, 652, 656, 692, 714, 717, 737, 770, 786], "ζ = 1": [-159, 81, 82, 104, 122, 124, 129, 145, 153, 162, 165, 183, 188, 211, 216, 216, 218, 228, 230, 242, 254, 262, 270, 271, 278, 301, 307, 317, 328, 333, 347, 350, 358, 369, 381, 392, 410, 411, 427, 433, 434, 439, 481, 552, 552, 557, 583, 623, 628, 642, 643, 647, 648, 656, 695, 716, 732, 749, 764, 788]}, "(0, 0, ζ)": {"ζ = 0": [-46, 0, 0, 0, 106, 132, 133, 146, 149, 161, 162, 167, 175, 179, 188, 226, 238, 238, 239, 250, 254, 259, 265, 276, 300, 302, 311, 315, 321, 339, 344, 345, 364, 373, 378, 399, 408, 420, 430, 444, 466, 466, 474, 494, 547, 553, 586, 612, 629, 640, 642, 646, 658, 658, 682, 707, 721, 766, 773, 801], "ζ = 1/4*": [57, 62, 74, 115, 121, 127, 133, 142, 143, 158, 167, 171, 176, 181, 203, 211, 217, 227, 234, 244, 252, 260, 261, 282, 292, 310, 312, 322, 327, 335, 354, 356, 359, 371, 392, 393, 396, 430, 430, 444, 451, 454, 500, 513, 550, 561, 589, 606, 626, 632, 638, 639, 656, 659, 684, 701, 729, 769, 775, 797], "ζ = 1/2": [98, 98, 116, 116, 121, 121, 140, 140, 156, 156, 172, 172, 185, 185, 207, 207, 221, 221, 235, 235, 251, 251, 269, 269, 293, 293, 318, 318, 333, 333, 362, 362, 373, 373, 379, 379, 412, 412, 442, 442, 455, 455, 518, 518, 565, 565, 593, 593, 623, 623, 635, 635, 658, 658, 688, 688, 756, 756, 786, 786]}}, "density_of_states": {"bin_width_cm-1": 50, "percent_of_modes": [0, 3, 10, 11, 10, 7, 10, 8, 7, 3, 2, 5, 8, 5, 4, 4, 0], "percent_imaginary": 0.8}, "mean_frequency_cm-1": null, "zero_point_energy_meV_per_atom": null, "vibrational_entropy_J_per_K_mol_atoms": null, "isochoric_heat_capacity_J_per_K_mol_atoms": null}, "ground_state": {"method": "r²SCAN+U", "program": "our DFT code", "energy_above_hull_meV_per_atom": 43, "magnetic_order": "antiferromagnetic", "kind_of_order_is_decided_in_this_method": false}, "notes_on_the_results": {"notes": ["There are imaginary modes at 3 of the 6 wavevectors that were calculated. The lowest calculated mode is 159i cm⁻¹ at the zone-boundary point q = (1, 0, 0). It has 57% of its kinetic energy on O, 17% on Ga, 13% on Fe and 12% on V. O moves furthest. So the crystal would distort at 0 K, unless zero-point motion prevents it. Heat can make such a structure stable, which harmonic phonons can't show.", "The sums over the modes don't count as values, since they need every mode to be real. With every imaginary mode, which is 0.8% of all, taken as a real one of the same size, the sums over the zone give a mean frequency of 377 cm⁻¹, a zero-point energy of 70.2 meV per atom, and at 298 K an entropy of 18.0 and a heat capacity of 18.6 J/(K·mol of atoms).", "The forces are those of its calculated antiferromagnetic order at 0 K.", "The remaining notes are on the crystal's structure and ground state.", "The magnetic order is undecided, since the lowest states are too close to rank with confidence.", "The gap depends on the order: in r²SCAN+U and on the same k-points, another state, with a net moment of 5.0 μB per formula unit, has a gap that is 0.09 eV narrower."]}, "run_times": {"this_property": ["Our DFT code, r²SCAN+U single point, 142 runs (spin-polarised): from 48 s (40 atoms, 120 k-points) to 11 min (80 atoms, 60 k-points) on 16 vCPUs, summing to 14 h.", "Our DFT code, PBEsol+U single point, 2 runs (40 atoms, 24 k-points, spin-polarised): 44 to 61 s each on 4 vCPUs (Intel Xeon).", "Our DFT code, PBEsol+U single point, 2 runs (40 atoms, spin-polarised): 40 s (96 k-points) and 51 s (128 k-points) on 16 vCPUs (Intel Xeon).", "Our DFT code, PBEsol+U search for the lowest filling of the orbitals (40 atoms, 6 k-points, spin-polarised, light settings): 3.4 min on 4 vCPUs (Intel Xeon).", "Our DFT code, PBEsol+U relaxation (40 atoms, 54 k-points, spin-polarised, 6 steps): 49 s on 16 vCPUs (Intel Xeon).", "Our DFT code, PBEsol+U single point with band energies, 3 runs (40 atoms, 96 k-points, spin-polarised): from 51 s (bands at 11 k-points) to 2.0 min (bands at 123 k-points) on 16 vCPUs (Intel Xeon), summing to 3.8 min.", "Our DFT code, PBEsol+U DFPT permittivity and Born charges with their ground state (40 atoms, 54 k-points, 96-point k-mesh for the field's response in a reduced basis, spin-polarised): 19 min on 32 vCPUs (Intel Xeon).", "phonopy, phonon spectrum and thermal properties from given force constants (20 atoms): 15 s on 4 vCPUs (Intel Xeon).", "phonopy, phonon density of states from given force constants (20 atoms): 5 s on 4 vCPUs (Intel Xeon).", "phonopy, phonon dispersion from given force constants (20 atoms): 2 s on 4 vCPUs (Intel Xeon).", "Together these used 228 vCPU-hours."]}}